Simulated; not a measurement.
{"formula": "K4Nb6O17", "space_group": "Pnma", "property": "a calculation that gave no result", "of": "each d shell's own U and V, and the gap and moments with them", "method": {"name": "linear response for U and V in r²SCAN, starting from the crystal as relaxed in r²SCAN", "program": "dft", "settings": {"element": "Nb"}, "in_general": "U, the repulsion within a d shell, and V, that with the ligands' p shells, come from their occupations' response to shifted levels, self-consistently in r²SCAN, on the ground state's structure and magnetic order. A U belongs to its functional and orbitals, here the 2+ ions'. Gaps missed measured ones by 0.4 eV on average in chlorides, bromides and chalcogenides, and 1 in oxides. MnF₂'s is over 3 eV too narrow. The DFT code calculates the states, their responses and each U and V. Our own scripts take means, gaps and orbitals' shares from its outputs, and the middle of any V that it gives only as a range."}, "notes": ["Its times may leave out other runs that it had begun."], "structure": {"cell": {"a": 33.088, "b": 7.829, "c": 6.496}, "sites": [["K", "4c", 0.0192, 0.25, 0.2214], ["K", "4c", 0.084, 0.25, 0.6629], ["K", "4c", 0.2174, 0.25, 0.3479], ["K", "4c", 0.281, 0.25, 0.8466], ["Nb", "4c", 0.4051, 0.25, 0.3574], ["Nb", "4c", 0.4514, 0.25, 0.8143], ["Nb", "8d", 0.1259, 0.0069, 0.2341], ["Nb", "8d", 0.1748, 0.0025, 0.7907], ["O", "4c", 0.0036, 0.25, 0.6286], ["O", "4c", 0.1199, 0.25, 0.211], ["O", "4c", 0.1694, 0.25, 0.7727], ["O", "4c", 0.3424, 0.25, 0.2813], ["O", "4c", 0.3805, 0.25, 0.6946], ["O", "4c", 0.4296, 0.25, 0.1056], ["O", "4c", 0.4545, 0.25, 0.5107], ["O", "8d", 0.068, 0.5118, 0.3057], ["O", "8d", 0.1087, 0.5125, 0.9091], ["O", "8d", 0.1488, 0.0033, 0.4937], ["O", "8d", 0.1793, 0.5018, 0.0889], ["O", "8d", 0.2255, 0.5238, 0.707]], "relaxed_in": "r²SCAN", "starting_structure": "a measured one from the Crystallography Open Database"}, "notes_on_the_results": {"notes": ["The calculation needed more memory than a run is given here."]}, "run_times": {"this_calculation": ["r²SCAN+U+V self-consistent Hubbard parameters by DFPT with ground states and bands, out of memory (108 atoms, 4 k-points, 4-point q-mesh): 2.7 h on 60 vCPUs (AMD EPYC)."]}}